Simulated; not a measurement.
{"formula": "SrSn3Se4", "space_group": "Pm", "property": "refractive index and optical absorption", "method": {"name": "r²SCAN+rVV10 by independent particles, moved to HSE06's gap, without excitons, local fields, phonons or spin–orbit coupling", "program": "dft", "known_error": "In our tests on 54 crystals with direct gaps over 1.2 eV, it missed the refractive index measured below the gap by 3% on average, while Abbe numbers were about a quarter too high, and absorption near the edge was often only half the measured."}, "notes": ["Coordinates of k are in the reciprocal axes of the conventional cell."], "caution": "The crystal's structure or ground state is in some doubt; see the notes after the results.", "values": {"refractive_index_at_long_wavelengths": 3.63, "electronic_permittivity": 13.2, "refractive_index_at_589_nm": 4.49, "refractive_index_at_589_nm_by_polarisation": {"at 21° from c": 4.15, "at 23° from a": 4.5, "along b": 4.86}, "birefringence_at_long_wavelengths": 0.389, "birefringence_at_589_nm": 0.71, "abbe_number": null, "onset_of_direct_absorption_at_1_per_μm_eV": 1.0, "onset_above_band_gap_eV": 0.11, "onset_of_direct_absorption_at_10_per_μm_eV": 1.68, "direct_absorption_at_589_nm_per_μm": 26, "efficiency_of_an_ideal_solar_cell_0.5_μm_thick_by_direct_absorption_percent": 26.3}, "structure": {"cell": {"a": 4.446, "b": 4.222, "c": 11.818, "beta": 91.96}, "sites": [["Sr", "1a", 0, 0, 0], ["Sn", "1a", 0.2247, 0, 0.5064], ["Sn", "1b", 0.5238, 0.5, 0.7308], ["Sn", "1b", 0.7349, 0.5, 0.2398], ["Se", "1a", 0.3324, 0, 0.2499], ["Se", "1a", 0.9318, 0, 0.7358], ["Se", "1b", 0.4928, 0.5, 0.9598], ["Se", "1b", 0.8277, 0.5, 0.4642]], "relaxed_in": "r²SCAN+rVV10", "starting_structure": "a calculated one from the Open Quantum Materials Database"}, "ground_state": {"method": "r²SCAN+rVV10", "program": "dft", "energy_above_hull_meV_per_atom": 31, "magnetic_order": "none"}, "notes_on_the_results": {"notes": ["Every transition is moved up by 0.17 eV, which makes the least direct gap 0.95 eV, as in HSE06. The band gap in HSE06 is 0.89 eV, and without phonons nothing is absorbed between the two.", "The transition across r²SCAN+rVV10's least direct gap, at the zone-boundary point k = (0.5, 0, 0), is allowed: its Kane energy 2|p|²/m is 1.58 eV, as a mean over polarisations.", "Some polarisation reaches 1 per μm at 0.96 eV, and at 1.30 eV all of them do, a spread of 0.34 eV. The first polarisation lies nearly perpendicular to the bc plane and the last at 13° from c, 80° apart.", "Up to 8 eV, the mean ε₂, smoothed, has peaks of 16 at 2.5 eV and 16 at 3.8 eV.", "Light of 589 nm lies above the direct gap, so the index there is the real part of a complex one, which we haven't tested and which can change fast with the wavelength. The mean index doesn't rise from 656 nm to 486, where it is 4.36 and 3.99, so it has no Abbe number.", "Sunlight (AM1.5G) offers 52.1 mA/cm² above the band gap of 0.89 eV, of which a film 500 nm thick on a mirror, with no reflection at its front, absorbs 47.6 by direct transitions. With only the radiative loss of a perfect absorber with that gap, a film's efficiency would be 26.3%.", "Spin–orbit coupling, which is left out, narrows the band gap by 0.05 eV, but hardly changes the least direct one.", "The onsets share the error of HSE06's gap. In our tests on 27 semiconductors to which it gave under 1 eV, HSE06 missed the measured gap by 0.2 eV on average.", "The remaining notes are on the crystal's structure and ground state.", "At its size, the gap in r²SCAN+rVV10 is typically 20 to 40% too narrow, by our tests, and can be under half the real one."]}, "run_times": {"this_property": ["HSE06 single point with band energies (8 atoms, 72 k-points, bands at 5 k-points): 64 s on 16 vCPUs (Intel Xeon Platinum 8375C).", "r²SCAN+rVV10 single point with independent-particle optics, 2 runs (8 atoms, 144 k-points): 55 s (1 k-point for the optics, 18 empty bands) and 23 min (45 empty bands) on 4 vCPUs (AMD EPYC).", "Together these used 1.9 vCPU-hours."]}}